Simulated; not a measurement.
{"formula": "HgNiPaSe3", "space_group": "P-1", "property": "relaxed structure and formation energy", "method": {"name": "r²SCAN+rVV10", "program": "dft", "known_error": "On compounds of Pa to Cm in our tests, with or without rVV10, it missed over 50 measured formation enthalpies by 0.07 to 0.08 eV per atom and 147 volumes by 2.2% on average. Its competing phases and elements may have used any of our builds. Put on one zero, their energies agreed within 0.13 meV per atom in nine of ten, but about one magnetic run in fifty ended in another state."}, "notes": ["A learned potential took the relaxation's first steps, and DFT finished it. No distortion of lower symmetry was looked for, except any that an order of spins or orbitals brings, so the crystal may be unstable against one.", "The values with spin–orbit coupling rest on a further run, with no atom moved and the spins started along c. All the others leave it out. With Pa to Cm we haven't tested the coupling's effect on the formation energy against measurement, and it can differ much between functionals and between programs.", "The hull is built from a list of measured and predicted phases of these elements, in the same method. Most of those were relaxed by a learned potential and then loosely by DFT, which in a few left the potential's cell as it was.", "In our tests the cohesive energies of 22 transition metals missed by 0.4 eV per atom on average, and a compound carries its elements' errors in proportion.", "In our tests the cohesive energies of Th to Cm missed by up to 1 eV per atom.", "A label such as Se1 counts that element's sites, in the structure's order.", "Our list of phases has no other structure of this formula, so none was compared.", "Few compounds of Pa have been made, so a missing competing phase is likelier than usual.", "Protactinium has no stable isotope, so this crystal is radioactive.", "Its gap is called direct or indirect in the zone of the magnetic cell, which is twice as large as the crystal's primitive cell and folds its bands.", "r²SCAN's large moments can open a gap in a chalcogenide or pnictide of Fe, Co or Ni that is really a metal, as FeSe is, though a real gap may also be over twice as wide.", "r²SCAN+rVV10 can choose the wrong magnetic order, or give one to a crystal that really has none."], "caution": "Some of these results are doubtful; see the notes after them.", "structure": {"cell": {"a": 3.97, "b": 9.58, "c": 9.731, "alpha": 65.58, "beta": 89.46, "gamma": 89.69}, "sites": [["Hg", "2i", 0.2402, 0.2374, 0.2881], ["Ni", "2i", 0.2223, 0.5843, 0.4192], ["Pa", "2i", 0.2523, 0.1713, 0.811], ["Se", "2i", 0.2454, 0.8525, 0.3739], ["Se", "2i", 0.2521, 0.8438, 0.9742], ["Se", "2i", 0.2673, 0.4818, 0.6869]], "relaxed_in": "r²SCAN+rVV10", "before_relaxation": {"source": "a calculated one from the Alexandria database", "space_group": "P2_1/m", "cell": {"a": 10.242, "b": 4.041, "c": 10.574, "beta": 118.03}, "sites": [["Hg", "2e", 0.0227, 0.25, 0.2817], ["Ni", "2e", 0.498, 0.25, 0.4147], ["Pa", "2e", 0.4809, 0.25, 0.812], ["Se", "2e", 0.3389, 0.25, 0.9919], ["Se", "2e", 0.6451, 0.25, 0.6666], ["Se", "2e", 0.7009, 0.25, 0.3536]]}}, "values": {"formation_energy_eV_per_atom": -0.836, "energy_above_hull_meV_per_atom": 103, "cohesive_energy_eV_per_atom": 4.27, "band_gap_eV": 0.31, "gap_is_direct": false, "least_direct_gap_eV": 0.39, "density_g_per_cm3": 7.17, "volume_Å3_per_atom": 28.08, "magnetic_order": "antiferromagnetic", "kind_of_order_is_decided_in_this_method": true, "net_moment_μB_per_formula_unit": 0.0, "formation_energy_with_spin_orbit_eV_per_atom": -0.834, "band_gap_with_spin_orbit_eV": 0.29, "dimensions_of_bonding": 3, "is_polar": false, "nearest_neighbours_Å": {"Ni–Se": 2.38, "Pa–Se": 2.71, "Hg–Se": 3.42}, "neighbours": {"Hg": "7 Se at 3.42 to 3.67 Å", "Ni": "4 Se (1 at 2.38, 2 at 2.42 and 1 at 2.46 Å), 2 Ni at 2.47 and 2.81 Å and 2 Pa at 3.12 and 3.24 Å [NiSe₄ tetrahedron, angles 97 to 118°]", "Pa": "6 Se at 2.71 to 2.87 Å and 2 Ni at 3.12 and 3.24 Å [PaSe₆ octahedron, angles 83 to 96°]", "Se1": "1 Ni at 2.42 Å, 2 Pa at 2.74 and 2.76 Å and 3 Hg (1 at 3.43, 1 at 3.58 and 1 at 3.67 Å)", "Se2": "3 Pa (2 at 2.84 and 1 at 2.87 Å) and 2 Hg at 3.56 Å", "Se3": "3 Ni (1 at 2.38, 1 at 2.42 and 1 at 2.46 Å), 1 Pa at 2.71 Å and 2 Hg at 3.42 and 3.44 Å"}, "shortest_distances_of_other_pairs_Å": {"Hg–Hg": 3.97, "Pa–Pa": 3.97}, "lowest_mixture_of_other_formulas": [{"formula": "PaSe2", "space_group": "Pnma", "share_of_atoms": 0.5, "formation_energy_eV_per_atom": -1.637, "structure_is_by_analogy": true}, {"formula": "HgNi2Se3", "space_group": "P-3m1", "share_of_atoms": 0.2, "formation_energy_eV_per_atom": -0.352, "structure_is_by_analogy": true}, {"formula": "NiHg4", "space_group": "Im-3m", "share_of_atoms": 0.167, "formation_energy_eV_per_atom": -0.014, "structure_is_from": "the Materials Project"}, {"formula": "NiSe", "space_group": "P6_3/mmc", "share_of_atoms": 0.133, "formation_energy_eV_per_atom": -0.36, "structure_is_from": "the Materials Project"}], "energy_above_that_mixture_meV_per_atom": 103}, "notes_on_the_results": {"notes": ["The crystal's relaxation began in space group P2_1/m with 12 atoms in the primitive cell, and didn't keep that symmetry.", "Through its 7 Se, Hg shares faces with 2 Hg, edges with 2 Hg, 3 Ni and 4 Pa, and corners with 3 Ni and 6 Pa. Through its 4 Se, Ni shares edges with 3 Hg, 2 Ni and 2 Pa, and corners with 3 Hg, 2 Ni (Ni–Se–Ni 109°) and 1 Pa. Through its 6 Se, Pa shares edges with 4 Hg, 2 Ni and 4 Pa, and corners with 6 Hg and 1 Ni.", "The formation energy is relative to solid Hg, ferromagnetic fcc Ni, tetragonal Pa and trigonal Se.", "Against the structure on which the magnetic orders were first compared, the lowest one's relaxation strains the crystal by up to 1.6% and shifts atoms by up to 0.11 Å.", "Spin–orbit coupling changes the gap by at most a third, and on average narrows the direct gaps by under a third of the least one, so the bands are taken not to be inverted by it. Its band edges weren't searched for again with spin–orbit coupling, so its gap with that may be too wide."]}, "run_times": {"relaxation_and_ground_state": ["The learned potential PET-OMat, first guess at the structure, which DFT may not use (12 atoms): 8 s on 4 vCPUs (Intel Xeon).", "r²SCAN+rVV10 single point, 2 runs (12 atoms, 32 k-points, spin-polarised): 26 to 36 s each on 4 vCPUs (Intel Xeon).", "r²SCAN+rVV10 single point, 18 runs (light settings): from 6 s (12 atoms, 144 k-points) to 2.0 min (24 atoms, 84 k-points, spin-polarised) on 16 vCPUs, summing to 11 min.", "r²SCAN+rVV10 single point (24 atoms, 72 k-points, spin-polarised, light settings): 49 s on 32 vCPUs (Intel Xeon).", "r²SCAN+rVV10 relaxation, 7 runs (spin-polarised): from 24 s (12 atoms, 270 k-points, 2 steps) to 4.1 min (24 atoms, 36 k-points, 8 steps) on 16 vCPUs, summing to 9.1 min.", "r²SCAN+rVV10 single point (24 atoms, 64 k-points, spin-polarised, light settings): 7.6 min on 32 vCPUs (Intel Xeon).", "r²SCAN+rVV10 single point with band energies, 4 runs (24 atoms, spin-polarised): from 19 s (24 k-points, bands at 15 k-points) to 2.8 min (64 k-points, bands at 82 k-points) on 16 vCPUs, summing to 5.3 min.", "r²SCAN+rVV10+SOC single point with band energies (24 atoms, 24 k-points, bands at 15 k-points): 74 s on 16 vCPUs (AMD EPYC).", "Together these used 12 vCPU-hours."]}}